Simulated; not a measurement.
{"formula": "InP3O9", "space_group": "Cc", "property": "elastic stiffness", "method": {"name": "r²SCAN, from the stresses under strains of about 1% with the atoms relaxed, at 0 K", "program": "dft", "known_error": "In our tests of r²SCAN on semiconductors and insulators without moments, the bulk modulus was typically 6% from the measured one (167 crystals), and the shear modulus 4%, mostly too high (57)."}, "notes": ["The constants are the independent ones, in Voigt's notation, with x along a and y in the plane of a and b.", "The first three moduli are a polycrystal's, as Hill's means of Reuss's and Voigt's bounds, and they give the sound speeds and the Debye temperature. The hydrostatic bulk modulus is a single crystal's, in the limit of zero pressure. The minimum conductivity is Cahill's estimate of what vibrations alone would carry in the same solid fully disordered, at high temperature, and isn't the crystal's.", "An elastically stable crystal can still have unstable vibrations.", "The remaining notes are on the crystal's structure and ground state.", "The gap in r²SCAN is typically 20 to 30% too narrow, by our tests."], "structure": {"cell": {"a": 13.593, "b": 19.693, "c": 9.702, "beta": 127.11}, "sites": [["In", "4a", 0, 0.0778, 0], ["In", "4a", 0.0021, 0.4098, 0.0008], ["In", "4a", 0.4817, 0.257, 0.9643], ["P", "4a", 0.1365, 0.1942, 0.3074], ["P", "4a", 0.1373, 0.1367, 0.8175], ["P", "4a", 0.1469, 0.4724, 0.8344], ["P", "4a", 0.2246, 0.3595, 0.7051], ["P", "4a", 0.2523, 0.3091, 0.2565], ["P", "4a", 0.2648, 0.0254, 0.7778], ["P", "4a", 0.3433, 0.1378, 0.6526], ["P", "4a", 0.3475, 0.1992, 0.1485], ["P", "4a", 0.3547, 0.4695, 0.6695], ["O", "4a", 0.0282, 0.2155, 0.2989], ["O", "4a", 0.0413, 0.107, 0.8282], ["O", "4a", 0.0508, 0.4641, 0.8615], ["O", "4a", 0.0944, 0.167, 0.6495], ["O", "4a", 0.1088, 0.1622, 0.1481], ["O", "4a", 0.1313, 0.471, 0.2215], ["O", "4a", 0.132, 0.329, 0.0912], ["O", "4a", 0.1328, 0.3116, 0.5696], ["O", "4a", 0.147, 0.0044, 0.1285], ["O", "4a", 0.1567, 0.4023, 0.7638], ["O", "4a", 0.2159, 0.1919, 0.9655], ["O", "4a", 0.217, 0.143, 0.4634], ["O", "4a", 0.2303, 0.2555, 0.36], ["O", "4a", 0.2409, 0.0817, 0.8727], ["O", "4a", 0.2528, 0.4122, 0.6074], ["O", "4a", 0.2797, 0.4766, 0.0174], ["O", "4a", 0.3281, 0.065, 0.7071], ["O", "4a", 0.3307, 0.2695, 0.2106], ["O", "4a", 0.3344, 0.3625, 0.3815], ["O", "4a", 0.3417, 0.3329, 0.8631], ["O", "4a", 0.3471, 0.1905, 0.7659], ["O", "4a", 0.3599, 0.0193, 0.4206], ["O", "4a", 0.367, 0.1439, 0.2671], ["O", "4a", 0.3852, 0.4991, 0.8325], ["O", "4a", 0.4458, 0.2096, 0.1265], ["O", "4a", 0.4491, 0.1362, 0.6447], ["O", "4a", 0.4613, 0.4444, 0.6776]], "relaxed_in": "r²SCAN", "starting_structure": "a calculated one from the Materials Project"}, "values": {"bulk_modulus_GPa": 50.8, "shear_modulus_GPa": 37.2, "young_modulus_GPa": 89.7, "poisson_ratio": 0.21, "elastically_stable": true, "elastic_constants_GPa": {"C11": 114, "C12": 33.1, "C13": 20.4, "C22": 100, "C23": 32.9, "C33": 78.0, "C44": 36.2, "C55": 38.1, "C66": 49.2, "C15": -14.8, "C25": 1.6, "C35": 2.1, "C46": 4.6}, "density_g_per_cm3": 3.38, "hydrostatic_bulk_modulus_GPa": 49.9, "bulk_modulus_bounds_GPa": [49.9, 51.7], "shear_modulus_bounds_GPa": [35.9, 38.4], "universal_anisotropy_index": 0.39, "bulk_over_shear_modulus": 1.37, "young_moduli_along_x_y_z_GPa": [95.8, 80.2, 66.1], "linear_compressibilities_along_x_y_z_per_TPa": [5.86, 5.03, 9.13], "longitudinal_sound_speed_km_per_s": 5.45, "transverse_sound_speed_km_per_s": 3.31, "mean_sound_speed_km_per_s": 3.66, "debye_temperature_K": 460, "minimum_lattice_thermal_conductivity_W_per_m_K": 1.2}, "measured": ["Measured on In(PO3)3 (monoclinic, Cc): density 3.44 g/cm³ (calculated from lattice parameters)."], "ground_state": {"method": "r²SCAN", "program": "dft", "energy_above_hull_meV_per_atom": 0, "magnetic_order": "none"}, "run_times": {"this_property": ["r²SCAN relaxation in a fixed cell for the elastic constants, 9 runs (78 atoms, 3×3×3 k-mesh): from 71 s (3 steps) to 3.8 min (6 steps) on 16 vCPUs, summing to 19 min."]}}